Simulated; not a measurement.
{"formula": "UHSe2", "space_group": "R3m", "property": "orbital make-up of the electronic states", "method": {"name": "r²SCAN+rVV10, with Löwdin's projections of the states", "program": "our DFT code", "known_error": "In our tests on 61 crystals, our DFT code and VASP agreed within 0.05 eV on a centre and 1 point on a share nine times in ten, but another choice of orbitals often changes a share by 10 to 60% of itself, and typically moves a centre by 0.1 eV, or by 0.3 for an early metal's d and 0.7 for a metal's p."}, "notes": ["Our DFT code projects the states on free atoms' orbitals, made orthogonal by Löwdin's method, and our own script averages over energy, so counts and shares are approximate.", "A shell's centre is the mean energy of the middle 80% of its filled states, over all its element's atoms, and its marks are the means around their 10% and 90% points. Its count includes its share of the bonds, so a formally empty shell has one too.", "Energies are from the valence-band top, and states are counted down to −12 eV, or −17 for U 6d and Se 4p. A shell may have gaps between its marks, so its centre is a mean and needn't be a level. Weight in a distant band can pull a mark far out, and the centre too.", "In reality the 5f states of U are much changed by spin–orbit coupling and by correlation, which are left out, so their figures are only a rough guide.", "The shares of the highest filled and the lowest empty state are means over any states that are degenerate with them. Those within 0.3 eV can differ, since a flatter band nearby can outweigh that state.", "The rest of the states lies in shells that aren't named, such as most elements' outer s, or in no orbital, as between the atoms. Most metals' empty p shells aren't projected on, so their neighbours' counts and shares take in part of that weight.", "The d shell of U is wide enough to take in part of the neighbours' states, so its weight in the filled states can be too high.", "These states are calculated without spin–orbit coupling, which would split Se 4p.", "The remaining notes are on the crystal's structure and ground state.", "A partly filled 5f shell has several states in r²SCAN, and a calculation can end in one that is up to 0.1 eV per atom above the lowest, with another gap and another ranking of the magnetic orders.", "The ground state's moments on uranium are the spins alone, without the orbital moments that spin–orbit coupling brings. The real moments on uranium, and their order, may be quite different, or they may vanish.", "r²SCAN puts the filled 5f levels of uranium too high and the empty ones too low, so the real gap may be much wider than r²SCAN's.", "With spin–orbit coupling a gap in r²SCAN+rVV10 is usually too narrow, so it needn't be nearer the real one than the gap without.", "r²SCAN+rVV10 can choose the wrong magnetic order, or give one to a crystal that really has none."], "caution": "The crystal's structure or ground state is in some doubt; see the notes after the results.", "structure": {"cell": {"a": 3.808, "c": 19.804}, "sites": [["U", "3a", 0, 0, 0], ["H", "3a", 0, 0, 0.3334], ["Se", "3a", 0, 0, 0.5773], ["Se", "3a", 0, 0, 0.7559]], "relaxed_in": "r²SCAN+rVV10", "starting_structure": "a calculated one from the Alexandria database"}, "values": {"filled_shells": {"U 6d": {"electrons_per_atom": 2.8, "centre_eV": null, "lower_mark_eV": null, "upper_mark_eV": -1.6}, "U 5f": {"electrons_per_atom": 2.7, "centre_eV": -1.16, "lower_mark_eV": -2.5, "upper_mark_eV": -0.3}, "H 1s": {"electrons_per_atom": 0.9, "centre_eV": -3.96, "lower_mark_eV": -5.2, "upper_mark_eV": -1.7}, "Se 4p": {"electrons_per_atom": 4.1, "centre_eV": -2.09, "lower_mark_eV": -3.7, "upper_mark_eV": -1.0}}, "shares_within_0.3_eV_of_the_valence_band_top_percent": {"U 5f": 94, "Se 4p": 5}, "shares_within_0.3_eV_of_the_conduction_band_bottom_percent": {"U 5f": 89, "Se 4p": 6, "U 6d": 3, "the rest": 1}, "shares_of_the_highest_filled_state_percent": {"U 5f": 100}, "shares_of_the_lowest_empty_state_percent": {"U 5f": 93, "Se 4p": 5, "the rest": 1}}, "ground_state": {"method": "r²SCAN+rVV10", "program": "our DFT code", "energy_above_hull_meV_per_atom": 89, "magnetic_order": "antiferromagnetic", "kind_of_order_is_decided_in_this_method": false}, "notes_on_the_results": {"notes": ["Part of U 6d lies far down, among the s bands, which pull its lower mark down to −11.6 eV, and can pull its centre too, which comes out at −3.91 eV, so neither is given as a value.", "The remaining notes are on the crystal's structure and ground state.", "The magnetic order is undecided, since the lowest states are too close to rank with confidence."]}, "run_times": {"this_property": ["Our DFT code, r²SCAN+rVV10 single point with density of states (8 atoms, 9×9×9 k-mesh, 17×17×17 k-mesh for the density of states, spin-polarised): 65 s on 16 vCPUs (AMD EPYC)."]}}